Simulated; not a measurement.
{"formula": "Co(H3PO4)2(H2PO4)2", "space_group": "P-1", "property": "infrared spectrum", "method": {"name": "r²SCAN+U+rVV10 (U = 2.3 eV on Co), from the harmonic vibrations at Γ and the Born charges, with those charges from Berry phases, and with the electronic permittivity in HSE06", "program": "dft", "known_error": "In our tests of r²SCAN on 200 measured infrared and Raman lines of 41 crystals, half of the frequencies were within 1.6% and nine in ten within 7%, soft ones worst, but no intensity was compared with a measurement; none of those tests was on a magnet."}, "notes": ["In our tests HSE06's electronic permittivity was 5% below the measured one in MnO, and 7 to 25% below PBEsol+U's in four oxides.", "By symmetry, the optical modes are 45Ag, seen in Raman spectra alone; and 45Au, seen in infrared spectra alone.", "Only a few kinds of bond are examined in naming a mode's motion, so it may also stretch others.", "The lines are at their harmonic, transverse frequencies. Stability away from Γ wasn't calculated. Intensities are areas, averaged over directions and for a mole of the formula as it's written. A relative one has the largest as 100, and is null where symmetry forbids the line. Only the main shares of the kinetic energy are given.", "The remaining notes are on the crystal's structure and ground state.", "In our tests on oxides, the gap in r²SCAN with a U missed measured ones by 0.5 eV on average, and was about as often too wide as too narrow.", "r²SCAN+U+rVV10 can choose the wrong magnetic order, or give one to a crystal that really has none."], "caution": "Some of these results are doubtful; see the notes after them.", "values": {"infrared_active_lines": 45, "strongest_line_cm-1": 2391, "its_intensity_km_per_mol": 10137, "total_intensity_km_per_mol": 41853, "highest_polar_longitudinal_frequency_cm-1": 3485, "lines": [{"frequency_cm-1": 61, "symmetry": "Ag", "relative_intensity": null, "raman_active": true, "kinetic_energy": "O 69%, P 28%", "motion": "shifts H₃PO₄ groups"}, {"frequency_cm-1": 87, "symmetry": "Ag", "relative_intensity": null, "raman_active": true, "kinetic_energy": "O 71%, P 26%"}, {"frequency_cm-1": 99, "symmetry": "Au", "relative_intensity": 0, "raman_active": false, "kinetic_energy": "O 90%", "motion": "turns H₂PO₄ groups"}, {"frequency_cm-1": 100, "symmetry": "Ag", "relative_intensity": null, "raman_active": true, "kinetic_energy": "O 90%", "motion": "turns H₃PO₄ groups"}, {"frequency_cm-1": 103, "symmetry": "Au", "relative_intensity": 0, "raman_active": false, "kinetic_energy": "O 85%", "motion": "turns H₃PO₄ groups"}, {"frequency_cm-1": 108, "symmetry": "Ag", "relative_intensity": null, "raman_active": true, "kinetic_energy": "O 90%"}, {"frequency_cm-1": 115, "symmetry": "Au", "relative_intensity": 0, "raman_active": false, "kinetic_energy": "O 72%, P 17%"}, {"frequency_cm-1": 119, "symmetry": "Ag", "relative_intensity": null, "raman_active": true, "kinetic_energy": "O 83%"}, {"frequency_cm-1": 132, "symmetry": "Au", "relative_intensity": 0, "raman_active": false, "kinetic_energy": "O 85%", "motion": "turns H₃PO₄ groups"}, {"frequency_cm-1": 154, "symmetry": "Ag", "relative_intensity": null, "raman_active": true, "kinetic_energy": "O 79%, P 19%"}, {"frequency_cm-1": 163, "symmetry": "Au", "relative_intensity": 0, "raman_active": false, "kinetic_energy": "O 68%, Co 17%"}, {"frequency_cm-1": 165, "symmetry": "Ag", "relative_intensity": null, "raman_active": true, "kinetic_energy": "O 77%, P 20%"}, {"frequency_cm-1": 173, "symmetry": "Ag", "relative_intensity": null, "raman_active": true, "kinetic_energy": "O 70%, P 28%", "motion": "shifts H₂PO₄ groups"}, {"frequency_cm-1": 177, "symmetry": "Au", "relative_intensity": 0, "raman_active": false, "kinetic_energy": "O 71%, Co 18%"}, {"frequency_cm-1": 183, "symmetry": "Au", "relative_intensity": 0, "raman_active": false, "kinetic_energy": "Co 52%, O 40%"}, {"frequency_cm-1": 188, "symmetry": "Ag", "relative_intensity": null, "raman_active": true, "kinetic_energy": "O 86%"}, {"frequency_cm-1": 223, "symmetry": "Au", "relative_intensity": 0, "raman_active": false, "kinetic_energy": "O 44%, Co 40%"}, {"frequency_cm-1": 224, "symmetry": "Ag", "relative_intensity": null, "raman_active": true, "kinetic_energy": "O 83%"}, {"frequency_cm-1": 228, "symmetry": "Au", "relative_intensity": 1, "raman_active": false, "kinetic_energy": "O 65%, Co 20%"}, {"frequency_cm-1": 246, "symmetry": "Au", "relative_intensity": 0, "raman_active": false, "kinetic_energy": "O 57%, Co 27%"}, {"frequency_cm-1": 265, "symmetry": "Au", "relative_intensity": 3, "raman_active": false, "kinetic_energy": "O 56%, Co 39%"}, {"frequency_cm-1": 270, "symmetry": "Ag", "relative_intensity": null, "raman_active": true, "kinetic_energy": "O 77%, P 18%"}, {"frequency_cm-1": 296, "symmetry": "Au", "relative_intensity": 1, "raman_active": false, "kinetic_energy": "O 75%"}, {"frequency_cm-1": 307, "symmetry": "Ag", "relative_intensity": null, "raman_active": true, "kinetic_energy": "O 91%"}, {"frequency_cm-1": 332, "symmetry": "Au", "relative_intensity": 0, "raman_active": false, "kinetic_energy": "O 89%"}, {"frequency_cm-1": 336, "symmetry": "Ag", "relative_intensity": null, "raman_active": true, "kinetic_energy": "O 92%", "motion": "bends H₃PO₄ groups"}, {"frequency_cm-1": 349, "symmetry": "Au", "relative_intensity": 0, "raman_active": false, "kinetic_energy": "O 88%"}, {"frequency_cm-1": 360, "symmetry": "Ag", "relative_intensity": null, "raman_active": true, "kinetic_energy": "O 92%", "motion": "bends H₂PO₄ groups"}, {"frequency_cm-1": 383, "symmetry": "Ag", "relative_intensity": null, "raman_active": true, "kinetic_energy": "O 90%", "motion": "bends H₃PO₄ groups"}, {"frequency_cm-1": 390, "symmetry": "Au", "relative_intensity": 2, "raman_active": false, "kinetic_energy": "O 86%", "motion": "bends H₃PO₄ groups"}, {"frequency_cm-1": 407, "symmetry": "Ag", "relative_intensity": null, "raman_active": true, "kinetic_energy": "O 78%", "motion": "bends H₂PO₄ groups"}, {"frequency_cm-1": 422, "symmetry": "Au", "relative_intensity": 3, "raman_active": false, "kinetic_energy": "O 76%", "motion": "bends H₂PO₄ groups"}, {"frequency_cm-1": 467, "symmetry": "Au", "relative_intensity": 4, "raman_active": false, "kinetic_energy": "O 72%, P 23%", "motion": "bends H₃PO₄ groups"}, {"frequency_cm-1": 475, "symmetry": "Ag", "relative_intensity": null, "raman_active": true, "kinetic_energy": "O 74%, P 22%", "motion": "bends H₃PO₄ groups"}, {"frequency_cm-1": 490, "symmetry": "Ag", "relative_intensity": null, "raman_active": true, "kinetic_energy": "O 57%, P 24%, H 19%"}, {"frequency_cm-1": 492, "symmetry": "Au", "relative_intensity": 2, "raman_active": false, "kinetic_energy": "O 66%, P 23%", "motion": "bends H₂PO₄ groups"}, {"frequency_cm-1": 503, "symmetry": "Au", "relative_intensity": 1, "raman_active": false, "kinetic_energy": "O 65%, P 24%", "motion": "bends H₃PO₄ groups"}, {"frequency_cm-1": 512, "symmetry": "Ag", "relative_intensity": null, "raman_active": true, "kinetic_energy": "O 71%, P 25%", "motion": "bends H₂PO₄ groups"}, {"frequency_cm-1": 516, "symmetry": "Ag", "relative_intensity": null, "raman_active": true, "kinetic_energy": "O 69%, P 20%", "motion": "bends H₃PO₄ groups"}, {"frequency_cm-1": 528, "symmetry": "Au", "relative_intensity": 5, "raman_active": false, "kinetic_energy": "O 80%", "motion": "bends H₂PO₄ groups"}, {"frequency_cm-1": 531, "symmetry": "Au", "relative_intensity": 1, "raman_active": false, "kinetic_energy": "O 75%, P 17%", "motion": "bends H₃PO₄ groups"}, {"frequency_cm-1": 537, "symmetry": "Ag", "relative_intensity": null, "raman_active": true, "kinetic_energy": "O 70%, H 17%", "motion": "bends H₂PO₄ groups"}, {"frequency_cm-1": 558, "symmetry": "Au", "relative_intensity": 4, "raman_active": false, "kinetic_energy": "O 75%", "motion": "bends H₂PO₄ groups"}, {"frequency_cm-1": 559, "symmetry": "Ag", "relative_intensity": null, "raman_active": true, "kinetic_energy": "O 58%, H 34%", "motion": "bends H₂PO₄ groups"}, {"frequency_cm-1": 591, "symmetry": "Ag", "relative_intensity": null, "raman_active": true, "kinetic_energy": "O 53%, H 37%", "motion": "bends H₂PO₄ groups"}, {"frequency_cm-1": 601, "symmetry": "Au", "relative_intensity": 2, "raman_active": false, "kinetic_energy": "H 81%", "motion": "bends H₂PO₄ groups"}, {"frequency_cm-1": 664, "symmetry": "Au", "relative_intensity": 1, "raman_active": false, "kinetic_energy": "H 85%", "motion": "bends H₃PO₄ groups"}, {"frequency_cm-1": 706, "symmetry": "Ag", "relative_intensity": null, "raman_active": true, "kinetic_energy": "H 86%", "motion": "bends H₃PO₄ groups"}, {"frequency_cm-1": 768, "symmetry": "Ag", "relative_intensity": null, "raman_active": true, "kinetic_energy": "H 93%", "motion": "bends H₃PO₄ groups"}, {"frequency_cm-1": 769, "symmetry": "Au", "relative_intensity": 6, "raman_active": false, "kinetic_energy": "H 94%", "motion": "bends H₃PO₄ groups"}, {"frequency_cm-1": 847, "symmetry": "Ag", "relative_intensity": null, "raman_active": true, "kinetic_energy": "H 93%", "motion": "bends H₂PO₄ groups"}, {"frequency_cm-1": 852, "symmetry": "Au", "relative_intensity": 2, "raman_active": false, "kinetic_energy": "H 86%", "motion": "bends H₂PO₄ groups"}, {"frequency_cm-1": 884, "symmetry": "Ag", "relative_intensity": null, "raman_active": true, "kinetic_energy": "O 88%", "motion": "stretches P–O symmetrically"}, {"frequency_cm-1": 885, "symmetry": "Au", "relative_intensity": 0, "raman_active": false, "kinetic_energy": "O 88%", "motion": "stretches P–O symmetrically"}, {"frequency_cm-1": 904, "symmetry": "Au", "relative_intensity": 3, "raman_active": false, "kinetic_energy": "O 77%, H 17%", "motion": "stretches P–O symmetrically"}, {"frequency_cm-1": 917, "symmetry": "Ag", "relative_intensity": null, "raman_active": true, "kinetic_energy": "O 83%", "motion": "stretches P–O symmetrically"}, {"frequency_cm-1": 922, "symmetry": "Au", "relative_intensity": 1, "raman_active": false, "kinetic_energy": "H 69%, O 23%", "motion": "bends H₃PO₄ groups"}, {"frequency_cm-1": 925, "symmetry": "Ag", "relative_intensity": null, "raman_active": true, "kinetic_energy": "H 72%, O 21%", "motion": "bends H₃PO₄ groups"}, {"frequency_cm-1": 960, "symmetry": "Au", "relative_intensity": 14, "raman_active": false, "kinetic_energy": "O 47%, P 29%, H 24%", "motion": "stretches P–O antisymmetrically"}, {"frequency_cm-1": 983, "symmetry": "Ag", "relative_intensity": null, "raman_active": true, "kinetic_energy": "O 56%, P 41%", "motion": "stretches P–O antisymmetrically"}, {"frequency_cm-1": 1001, "symmetry": "Au", "relative_intensity": 7, "raman_active": false, "kinetic_energy": "O 56%, P 37%", "motion": "stretches P–O antisymmetrically"}, {"frequency_cm-1": 1015, "symmetry": "Au", "relative_intensity": 15, "raman_active": false, "kinetic_energy": "O 56%, P 29%", "motion": "stretches P–O"}, {"frequency_cm-1": 1022, "symmetry": "Ag", "relative_intensity": null, "raman_active": true, "kinetic_energy": "O 61%, P 34%", "motion": "stretches P–O antisymmetrically"}, {"frequency_cm-1": 1030, "symmetry": "Ag", "relative_intensity": null, "raman_active": true, "kinetic_energy": "O 56%, P 35%", "motion": "stretches P–O antisymmetrically"}, {"frequency_cm-1": 1041, "symmetry": "Au", "relative_intensity": 18, "raman_active": false, "kinetic_energy": "O 58%, P 25%, H 17%", "motion": "stretches P–O"}, {"frequency_cm-1": 1083, "symmetry": "Ag", "relative_intensity": null, "raman_active": true, "kinetic_energy": "O 56%, P 36%", "motion": "stretches P–O"}, {"frequency_cm-1": 1090, "symmetry": "Au", "relative_intensity": 16, "raman_active": false, "kinetic_energy": "O 53%, P 34%", "motion": "stretches P–O"}, {"frequency_cm-1": 1099, "symmetry": "Ag", "relative_intensity": null, "raman_active": true, "kinetic_energy": "O 47%, P 28%, H 25%", "motion": "stretches P–O"}, {"frequency_cm-1": 1111, "symmetry": "Ag", "relative_intensity": null, "raman_active": true, "kinetic_energy": "O 50%, P 30%, H 19%", "motion": "stretches P–O"}, {"frequency_cm-1": 1119, "symmetry": "Au", "relative_intensity": 9, "raman_active": false, "kinetic_energy": "O 51%, P 37%", "motion": "stretches P–O antisymmetrically"}, {"frequency_cm-1": 1134, "symmetry": "Au", "relative_intensity": 10, "raman_active": false, "kinetic_energy": "H 65%, O 19%, P 16%", "motion": "bends H₂PO₄ groups"}, {"frequency_cm-1": 1160, "symmetry": "Ag", "relative_intensity": null, "raman_active": true, "kinetic_energy": "H 66%, O 20%", "motion": "bends H₃PO₄ groups"}, {"frequency_cm-1": 1177, "symmetry": "Ag", "relative_intensity": null, "raman_active": true, "kinetic_energy": "H 74%", "motion": "bends H₂PO₄ groups"}, {"frequency_cm-1": 1179, "symmetry": "Au", "relative_intensity": 4, "raman_active": false, "kinetic_energy": "H 66%, O 19%", "motion": "bends H₃PO₄ groups"}, {"frequency_cm-1": 1253, "symmetry": "Au", "relative_intensity": 9, "raman_active": false, "kinetic_energy": "H 78%", "motion": "bends H₃PO₄ groups"}, {"frequency_cm-1": 1262, "symmetry": "Ag", "relative_intensity": null, "raman_active": true, "kinetic_energy": "H 87%", "motion": "bends H₃PO₄ groups"}, {"frequency_cm-1": 1325, "symmetry": "Au", "relative_intensity": 7, "raman_active": false, "kinetic_energy": "H 93%", "motion": "bends H₂PO₄ groups"}, {"frequency_cm-1": 1330, "symmetry": "Ag", "relative_intensity": null, "raman_active": true, "kinetic_energy": "H 91%", "motion": "bends H₂PO₄ groups"}, {"frequency_cm-1": 1356, "symmetry": "Au", "relative_intensity": 1, "raman_active": false, "kinetic_energy": "H 92%", "motion": "bends H₃PO₄ groups"}, {"frequency_cm-1": 1359, "symmetry": "Ag", "relative_intensity": null, "raman_active": true, "kinetic_energy": "H 90%", "motion": "bends H₃PO₄ groups"}, {"frequency_cm-1": 2391, "symmetry": "Au", "relative_intensity": 100, "raman_active": false, "kinetic_energy": "H 91%", "motion": "stretches O–H"}, {"frequency_cm-1": 2396, "symmetry": "Ag", "relative_intensity": null, "raman_active": true, "kinetic_energy": "H 91%", "motion": "stretches O–H"}, {"frequency_cm-1": 2759, "symmetry": "Ag", "relative_intensity": null, "raman_active": true, "kinetic_energy": "H 93%", "motion": "stretches O–H"}, {"frequency_cm-1": 2768, "symmetry": "Au", "relative_intensity": 51, "raman_active": false, "kinetic_energy": "H 93%", "motion": "stretches O–H"}, {"frequency_cm-1": 2933, "symmetry": "Ag", "relative_intensity": null, "raman_active": true, "kinetic_energy": "H 93%", "motion": "stretches O–H"}, {"frequency_cm-1": 2939, "symmetry": "Au", "relative_intensity": 52, "raman_active": false, "kinetic_energy": "H 93%", "motion": "stretches O–H"}, {"frequency_cm-1": 3418, "symmetry": "Ag", "relative_intensity": null, "raman_active": true, "kinetic_energy": "H 94%", "motion": "stretches O–H"}, {"frequency_cm-1": 3418, "symmetry": "Au", "relative_intensity": 46, "raman_active": false, "kinetic_energy": "H 94%", "motion": "stretches O–H"}, {"frequency_cm-1": 3443, "symmetry": "Ag", "relative_intensity": null, "raman_active": true, "kinetic_energy": "H 94%", "motion": "stretches O–H"}, {"frequency_cm-1": 3448, "symmetry": "Au", "relative_intensity": 7, "raman_active": false, "kinetic_energy": "H 94%", "motion": "stretches O–H"}]}, "structure": {"cell": {"a": 5.249, "b": 7.114, "c": 7.97, "alpha": 100.24, "beta": 97.46, "gamma": 92.47}, "sites": [["Co", "1a", 0, 0, 0], ["H", "2i", 0.0135, 0.6343, 0.7596], ["H", "2i", 0.2288, 0.1338, 0.5762], ["H", "2i", 0.3473, 0.3206, 0.9622], ["H", "2i", 0.3659, 0.9095, 0.2643], ["H", "2i", 0.3999, 0.4199, 0.3597], ["P", "2i", 0.0494, 0.3262, 0.7506], ["P", "2i", 0.433, 0.828, 0.7705], ["O", "2i", 0.0965, 0.495, 0.2762], ["O", "2i", 0.106, 0.2333, 0.5667], ["O", "2i", 0.107, 0.8119, 0.1734], ["O", "2i", 0.1617, 0.8189, 0.8164], ["O", "2i", 0.3073, 0.3972, 0.8683], ["O", "2i", 0.3512, 0.1662, 0.0825], ["O", "2i", 0.4443, 0.6503, 0.6244], ["O", "2i", 0.467, 0.0108, 0.6875]], "relaxed_in": "r²SCAN+U+rVV10 (U = 2.3 eV on Co)", "starting_structure": "a calculated one from the Materials Project"}, "ground_state": {"method": "r²SCAN+U+rVV10", "program": "dft", "energy_above_hull_meV_per_atom": 0, "magnetic_order": "ferromagnetic", "kind_of_order_is_decided_in_this_method": false}, "notes_on_the_results": {"notes": ["The Born charges, as means over directions and each element's atoms, are 2.24 for Co, 0.79 for H, 3.40 for P and −1.48 for O. A line's dipole needn't follow from the mean Born charges, since their principal values run from 0.30 to 2.17 for H and from −2.55 to −0.74 for O.", "A proton lies in a short hydrogen bond, which harmonic vibrations describe poorly.", "The remaining notes are on the crystal's structure and ground state.", "The magnetic order is undecided, since the lowest states are too close to rank with confidence."]}, "run_times": {"this_property": ["r²SCAN+U+rVV10 finite-difference Γ-point phonons with their ground state (31 atoms, 36 k-points, spin-polarised): 3.7 h on 16 vCPUs (AMD EPYC).", "r²SCAN+U+rVV10 single point with Berry-phase polarisation, 94 runs (31 atoms, 60 k-points, spin-polarised): 19 to 42 s each on 16 vCPUs (AMD EPYC), summing to 39 min.", "HSE06 single point (31 atoms, 12 k-points, spin-polarised): 29 s on 16 vCPUs (AMD EPYC).", "HSE06 DFPT permittivity and Born charges with their ground state (31 atoms, 12 k-points, further k-points of its own for the field's response, spin-polarised): 2.9 min on 32 vCPUs (AMD EPYC).", "Together these used 72 vCPU-hours."]}}